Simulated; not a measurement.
{"formula": "AuAsF6", "space_group": "Ia-3", "property": "relaxed structure and formation energy", "method": {"name": "r²SCAN", "program": "our DFT code", "known_error": "On oxides and halides in our tests, it missed measured formation enthalpies by 0.07 eV per atom and volumes by 1% on average. Its competing phases and elements may have used any of our builds. Put on one zero, their energies agreed within 0.13 meV per atom in nine of ten, but about one magnetic run in fifty ended in another state."}, "notes": ["A learned potential took the relaxation's first steps, and DFT finished it. No distortion of lower symmetry was looked for, except any that an order of spins or orbitals brings, so the crystal may be unstable against one.", "The values with spin–orbit coupling rest on a further run, with no atom moved. All the others leave it out. In our tests on six compounds, our DFT code and VASP differed by 0.01 eV per atom on average in the coupling's effect on the formation energy.", "The hull is built from a list of measured and predicted phases of these elements, in the same method. Most of those were relaxed by a learned potential and then loosely by DFT, which in a few left the potential's cell as it was.", "In our tests the cohesive energies of 22 transition metals missed by 0.4 eV per atom on average, and a compound carries its elements' errors in proportion.", "The formation energy is relative to fcc Au, black As (not its usual form) and F₂ molecules.", "With spin–orbit coupling a gap in r²SCAN is usually too narrow, so it needn't be nearer the real one than the gap without."], "caution": "Some of these results are doubtful; see the notes after them.", "structure": {"cell": {"a": 9.504}, "sites": [["Au", "8a", 0, 0, 0], ["As", "8b", 0.25, 0.25, 0.25], ["F", "48e", 0.1116, 0.1443, 0.3084]], "relaxed_in": "r²SCAN", "before_relaxation": {"source": "a calculated one from the Open Quantum Materials Database", "space_group": "Ia-3", "cell": {"a": 9.192}, "sites": [["Au", "8a", 0, 0, 0], ["As", "8b", 0.25, 0.25, 0.25], ["F", "48e", 0.1009, 0.1421, 0.308]]}}, "values": {"formation_energy_eV_per_atom": -1.809, "energy_above_hull_meV_per_atom": 63, "cohesive_energy_eV_per_atom": 3.25, "band_gap_eV": 1.08, "gap_is_direct": true, "least_direct_gap_eV": 1.08, "density_g_per_cm3": 5.97, "volume_Å3_per_atom": 13.41, "magnetic_order": "none", "formation_energy_with_spin_orbit_eV_per_atom": -1.788, "band_gap_with_spin_orbit_eV": 0.6, "least_direct_gap_with_spin_orbit_eV": 0.6, "dimensions_of_bonding": 3, "is_polar": false, "nearest_neighbours_Å": {"As–F": 1.75, "Au–F": 2.51}, "neighbours": {"Au": "6 F at 2.51 Å", "As": "6 F at 1.75 Å [AsF₆ octahedron]", "F": "1 As at 1.75 Å and 1 Au at 2.51 Å (As–F–Au 150°)"}, "lowest_mixture_of_other_formulas": [{"formula": "Au(AsF6)2", "space_group": "P-1", "share_of_atoms": 0.938, "formation_energy_eV_per_atom": -1.997, "structure_is_by_analogy": true}, {"formula": "Au", "share_of_atoms": 0.062}], "energy_above_that_mixture_meV_per_atom": 63}, "notes_on_the_results": {"notes": ["Through its 6 F, Au shares corners with 6 As. Through its 6 F, As shares corners with 6 Au.", "Another structure of this formula, one built by analogy with a form of AgAsF₆, in space group Fm-3m, lies 35 meV per atom above the crystal.", "No moments survive from a start with parallel spins.", "The band gap is direct, at Γ.", "Its band edges weren't searched for again with spin–orbit coupling, so its gap with that may be too wide.", "In our tests on compounds of Rh, Ir, Pd, Pt or Au with oxygen or a halogen, so narrow a gap in r²SCAN was typically 45 to 65% narrower than HSE06's, which may itself be too wide."]}, "run_times": {"relaxation_and_ground_state": ["The learned potential PET-MAD, first guess at the structure, which DFT may not use (32 atoms): 12 s on 4 vCPUs (AMD EPYC).", "Our DFT code, r²SCAN single point, 2 runs (32 atoms, 3×3×3 k-mesh): 12 s and 18 s (spin-polarised) on 4 vCPUs (AMD EPYC).", "Our DFT code, r²SCAN relaxation, 2 runs (32 atoms): 11 s (5×5×5 k-mesh, 2 steps) and 12 s (3×3×3 k-mesh, 6 steps) on 16 vCPUs (AMD EPYC).", "Our DFT code, r²SCAN single point with band energies (32 atoms, 3×3×3 k-mesh, bands at 25 k-points): 9 s on 16 vCPUs (AMD EPYC).", "Our DFT code, r²SCAN single point with band energies (32 atoms, 3×3×3 k-mesh, bands at 2 k-points): 11 s on 4 vCPUs (AMD EPYC).", "Our DFT code, r²SCAN+SOC single point with band energies (32 atoms, 3×3×3 k-mesh, bands at 8 k-points): 16 s on 16 vCPUs (AMD EPYC).", "Together these used 16 vCPU-minutes."]}}